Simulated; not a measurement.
{"molecule": "ZnEt(NEtMe)", "what": "The cross section and rate for the ionisation of ethyl(ethylmethylamido)zinc by electrons, with its polarisability, in the gas", "formula": "C5H13NZn", "ligands": {"Et": "ethyl", "NEtMe": "ethylmethylamido"}, "about": "Each species is calculated as one molecule in vacuum, in its lowest form found. Molecules are chosen to fill series, and some have never been made.", "series": ["The ions of Zn(NEtMe)X, in the gas", "The ions of ZnEtX, in the gas", "The ions of ZnEt₂₋ₙ(NEtMe)ₙ, in the gas"], "method": {"structure": "The lowest form found of the neutral, a singlet, from starts that the learned potential OrbMol-v2 proposed. It was relaxed in ωB97X-D3(BJ), in PySCF.", "cross_section": "The binary-encounter-Bethe (BEB) model of Kim and Rudd (Phys. Rev. A 50, 3954), a formula with no fitted constant, on the binding and kinetic energies of Hartree–Fock orbitals from PySCF 2.15.1. Those are in def2-TZVP. The level with the largest share (99%) of the orbital that ωB97X-D3(BJ)'s ion lacks is moved to ωB97M-V's vertical ionisation energy, as is any that lies above that, and the others keep Hartree–Fock's energies, which are often too deep. The rates depend strongly on those levels, so they're rougher than the peak. It's the total over all the ions that a collision gives, but leaves out excitation followed by autoionisation. Orbitals of like energies are listed together. Atoms beyond Ne have that basis uncontracted, and SBKJC core potentials, after Huo and Kim (Chem. Phys. Lett. 319, 576). Ionisation from those cores is left out.", "on_G₀W₀'s_levels": "The same sum, on ωB97X-D3(BJ)'s orbitals in that basis, with their binding energies from PySCF's G₀W₀ (density-fitted, by analytic continuation), and with no level moved. Each estimates a band of the photoelectron spectrum, without spin–orbit coupling, though beyond about 20 eV a real band often breaks up into satellites. Levels that DFT puts deeper than 40 eV only keep DFT's energies, and are marked so. A level's make-up is Löwdin's, in the free atoms' orbitals.", "dipole_and_polarisability": "ωB97M-V without its VV10 term, in PySCF, with all electrons in x2c-TZVPPall and diffuse functions. The polarisability is the electronic part alone, from the dipole in small static fields."}, "checks_against_measurements": ["On 13 measured peak cross sections of main-group molecules (etchants, CO2 and halides of Si, Ga, Ge and Sn), BEB on Hartree–Fock's levels is off by a mean of 1.54 Å² (20.6%), and it misses the limits that were set beforehand (20% in values, 50% in their differences, and 85% of those with the right sign). Its mean signed error is -9.8%, and its largest is 3.71 Å². Its differences between related molecules are 38% off, and 10 of the 11 that are clearly not zero have the right sign. On those 13, BEB on G₀W₀'s levels is off by 22.7%, and misses the limits too. On 7 more (alcohols, oxides of nitrogen and C2H2), which are too few to judge, the two are off by 12.5% and 20.6%, or 16.1% and 19.5% with a rough value for SiMe4.", "The rates, and the cross sections away from the peak, aren't checked.", "On 240 measured photoelectron bands up to 20 eV, of 50 small closed-shell molecules with no metal (matched in order), G₀W₀ is off by a mean of 0.24 eV (1.6%) and at most 1.0 eV, which passes the limit of 3% that was set beforehand. On 58 measured first bands of closed shells, many with heavy atoms, G₀W₀ is off by a mean of 0.15 eV (1.3%) and at most 0.5 eV, which passes the limit of 3% that was set beforehand. Radicals' aren't checked.", "On 16 measured polarisabilities (of hydrides, halides, three metallocenes and OsO4), ωB97M-V is off by a mean of 0.31 Å³ (3.6%), which passes the limit of 6% that was set beforehand, as do its trends. It had no case like this one, so this counts as unchecked."], "vertical_ionisation_energy_eV": {"ωB97M-V": 7.41, "PBE0-D3(BJ)": 7.26, "r²SCAN-D4": 7.2, "B2GP-PLYP-D3(BJ)": 7.41}, "Hartree–Fock_orbitals_[binding_eV,kinetic_eV,electrons]": [[8.6, 43.5, 2, "moved to the ionisation energy"], [10.0, 33.0, 2], [12.1, 45.0, 2], [12.9, 28.8, 2], [13.1, 38.3, 2], [13.2, 28.6, 2], [13.5, 33.8, 2], [14.1, 32.9, 2], [15.2, 27.7, 4], [15.8, 27.0, 2], [16.0, 36.7, 2], [16.5, 35.0, 2], [16.9, 26.4, 2], [20.1, 196.1, 2], [21.2, 295.0, 8], [21.7, 63.4, 2], [22.5, 84.3, 2], [23.8, 45.2, 2], [27.2, 36.6, 4], [31.6, 46.6, 2], [105.7, 151.2, 6], [157.9, 79.2, 2], [305.3, 436.0, 10], [421.9, 601.9, 2]], "BEB_cross_section_Å²": {"8 eV": 0.126, "10 eV": 0.574, "12 eV": 1.23, "15 eV": 2.83, "20 eV": 6.78, "30 eV": 12.7, "50 eV": 17.7, "70 eV": 18.9, "100 eV": 18.6, "200 eV": 15.1, "500 eV": 9.17, "1000 eV": 5.68}, "its_peak": {"eV": 76, "Å²": 19.0}, "BEB_rate_coefficient_for_Maxwellian_electrons_m³_per_s": {"kT = 2 eV": {"value": 7.7e-16, "with_the_methods'_highest_and_lowest_ionisation_energies": [7.7e-16, 8.6e-16]}, "kT = 3 eV": {"value": 4.7e-15, "with_the_methods'_highest_and_lowest_ionisation_energies": [4.7e-15, 5e-15]}, "kT = 5 eV": {"value": 2.6e-14, "with_the_methods'_highest_and_lowest_ionisation_energies": [2.6e-14, 2.7e-14]}, "kT = 10 eV": {"value": 1.3e-13, "with_the_methods'_highest_and_lowest_ionisation_energies": [1.3e-13, 1.3e-13]}}, "on_G₀W₀'s_levels": {"G₀W₀_levels_[binding_eV,kinetic_eV,electrons,make-up]": [[7.7, 46.9, 2, "74% N 2p"], [9.6, 35.1, 2, "61% C 2p"], [11.3, 53.4, 2, "32% N 2p, 22% C 2p"], [12.3, 31.7, 2, "51% C 2p, 47% H 1s"], [12.3, 39.5, 2, "64% C 2p"], [12.5, 29.5, 2, "52% C 2p, 45% H 1s"], [12.7, 39.9, 2, "74% C 2p, 20% H 1s"], [13.3, 36.6, 2, "54% C 2p, 35% H 1s"], [14.2, 29.9, 2, "57% C 2p, 33% H 1s"], [14.3, 44.3, 2, "60% C 2p, 27% H 1s"], [14.8, 46.0, 2, "59% C 2p, 29% H 1s"], [14.8, 57.9, 2, "52% C 2p, 21% H 1s"], [15.2, 68.8, 2, "50% C 2p"], [15.6, 44.3, 2, "57% C 2p, 25% H 1s"], [16.5, 240.7, 6, "78% Zn 3d"], [16.5, 299.1, 4, "98% Zn 3d"], [19.3, 43.6, 2, "28% H 1s, 26% C 2p"], [19.9, 45.7, 2, "36% C 2s, 33% H 1s"], [21.2, 40.9, 2, "39% C 2s, 33% H 1s"], [23.8, 37.0, 4, "56% C 2s, 28% H 1s"], [26.9, 46.9, 2, "41% N 2s, 31% C 2s"], [90.1, 150.6, 6, "100% Zn 3p", "DFT's"], [137.3, 78.8, 2, "99% Zn 3s", "DFT's"], [279.5, 435.5, 10, "99% C 1s", "DFT's"], [391.0, 601.4, 2, "100% N 1s", "DFT's"]], "BEB_cross_section_Å²": {"8 eV": 0.0572, "10 eV": 0.501, "12 eV": 1.19, "15 eV": 3.19, "20 eV": 7.49, "30 eV": 13.8, "50 eV": 19.1, "70 eV": 20.4, "100 eV": 20.1, "200 eV": 16.5, "500 eV": 10.1, "1000 eV": 6.29}, "its_peak": {"eV": 78, "Å²": 20.5}, "BEB_rate_coefficient_for_Maxwellian_electrons_m³_per_s": {"kT = 2 eV": 7.4e-16, "kT = 3 eV": 4.9e-15, "kT = 5 eV": 2.9e-14, "kT = 10 eV": 1.4e-13}, "agreement": "Its first level, at 7.69 eV, is 4% above ωB97M-V's vertical ionisation energy. Its peak is 8% above that on Hartree–Fock's levels, and its rate at kT = 3 eV is 4% above theirs."}, "in_ωB97M-V": {"dipole_moment_D": 0.25, "mean_polarisability_Å³": 14.9}, "atoms_in_ωB97X-D3(BJ)_Å": "Zn 0.000 0.000 0.000; C 2.568 -1.324 -0.381; C 1.937 0.054 -0.120; H 3.670 -1.271 -0.436; H 2.321 -2.048 0.414; H 2.220 -1.762 -1.331; H 2.228 0.758 -0.919; H 2.341 0.481 0.815; C -1.533 -2.517 0.331; C -2.506 -1.347 0.266; N -1.816 -0.086 0.109; C -2.708 1.047 0.042; H -0.845 -2.411 1.188; H -0.930 -2.582 -0.592; H -2.060 -3.477 0.448; H -3.128 -1.341 1.187; H -3.216 -1.512 -0.573; H -3.415 0.975 -0.812; H -3.325 1.151 0.960; H -2.146 1.988 -0.080", "run_times": ["ωB97X-D3(BJ) relaxations of a neutral species, with its vibrations, and its single points in four functionals and with spin–orbit coupling, and its ions at that structure, its Hartree–Fock orbitals and its dipole in small fields, in PySCF (20 atoms): 564 s on 8 vCPUs (AMD EPYC).", "ωB97X-D3(BJ) single points of a neutral and its cation, with the neutral's Hartree–Fock orbitals and G0W0 levels, in PySCF (20 atoms): 248 s on 8 vCPUs (AMD EPYC)."]}